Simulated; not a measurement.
{"formula": "Li4SeO5", "space_group": "C2/c", "property": "point defect", "of": {"defect": "Li vacancy", "site": ["Li", "8f", 0.1063, 0.1717, 0.4432]}, "method": {"name": "r²SCAN supercell at one k-point, searched from several starting structures in PBEsol, corrected for its size, and set against HSE06's band edges", "program": "VASP 6.6.1, with our DFT code for the band edges and the permittivity, and pydefect 0.10.1 for the correction", "known_error": "This sort of defect wasn't checked systematically, but donors' levels deeper than 0.1 eV were 0.4 eV from measured ones on average, and anion vacancies' 0.6 eV, and localised holes were up to 0.8 eV too deep; formation energies were 0.5 eV off for Schottky and Frenkel pairs, nearly all in halides, and a like calculation of neutral oxygen vacancies was 0.8 eV off."}, "notes": ["The remaining notes are on the crystal's structure and ground state.", "The gap in r²SCAN is typically 20 to 30% too narrow, by our tests."], "caution": "Some of these results are doubtful; see the notes after them.", "structure": {"cell": {"a": 8.692, "b": 5.725, "c": 7.797, "beta": 98.22}, "sites": [["Li", "8f", 0.1063, 0.1717, 0.4432], ["Li", "8f", 0.1984, 0.3354, 0.1464], ["Se", "4e", 0, 0.6714, 0.25], ["O", "4e", 0, 0.3711, 0.25], ["O", "8f", 0.0889, 0.1785, 0.9265], ["O", "8f", 0.178, 0.3288, 0.6596]], "relaxed_in": "r²SCAN", "starting_structure": "a calculated one from the Materials Project"}, "values": {"host_band_gap_eV": 4.81, "stable_charges": [0, -1], "further_charges_may_be_stable": true, "transition_levels": [{"charges": "0/-1", "above_valence_band_eV": 1.84, "below_conduction_band_eV": 2.96, "kind": "hole localised at the defect"}], "formation_energy_with_fermi_level_at_valence_band_top_eV": {"+1": 2.84, "0": 2.01, "-1": 3.85}, "formation_energy_with_fermi_level_in_mid_gap_eV": 1.45, "growth_for_these_energies": {"favours_the_defect": "most", "chemical_potentials_from_elements_at_0_K_eV": {"Li": -2.46}, "in_equilibrium_with": ["O₂ gas at 1000 K and 1 bar", "solid Li₂SeO₃ (structure by analogy)"]}, "opposite_growth": {"chemical_potentials_from_elements_at_0_K_eV": {"Li": -2.38}, "in_equilibrium_with": ["solid Li₂SeO₃ (structure by analogy)", "solid Li₂O from the Materials Project"], "adds_to_formation_energy_eV": 0.08}, "unpaired_electrons": {"0": 1, "-1": 0}, "capture_of_a_carrier": {"charge_before": 0, "captures": "electron", "zero_phonon_line_eV": 2.96, "relaxation_energy_eV": 1.46, "mean_phonon_energy_meV": 69, "huang_rhys_factor": 21.2, "classical_barrier_to_nonradiative_capture_eV": 0.39, "emission_peak_if_radiative_eV": 1.51, "emission_width_at_300_K_eV": 0.8}}, "ground_state": {"method": "r²SCAN", "program": "our DFT code", "energy_above_hull_meV_per_atom": 0, "magnetic_order": "none"}, "notes_on_the_results": {"notes": ["Charges from +1 to −1 were calculated, in a supercell of 80 atoms whose images lie 9.7 Å apart. There, at one mean-value k-point, away from Γ, VASP relaxed eight defect structures with PBEsol, and then, with r²SCAN, the best at each charge that the defect held. A relaxation stops, often at its first step in the second functional, once it is predicted to gain under 4 meV more in the first or 8 meV in the second, and that gain is counted. One that runs out of steps may have up to 50 meV left. The size correction (after Kumagai and Oba) uses a static permittivity of 5.8 to 12.8 by axis. Of two sites it is on the one that is lowest at a charge of −1, by 0.18 eV in PBEsol. Its other charges were started only there, and on another site its levels may differ.", "Aligned by the mean electrostatic potential, HSE06's valence-band top lies 0.88 eV below r²SCAN's, and its conduction-band bottom 0.49 eV above r²SCAN's, whose gap is 3.44 eV with the supercell's settings. Unless it is said below, a deep level stays put while those edges move, so its depth changes by that edge's shift.", "At the level (0/−1) the hole is localised on a single O (one with 3 Li and 1 Se neighbours). Its energy is taken from the orbital that it empties, in the distorted cell with that orbital filled, since r²SCAN would spread it out, and moves with the valence-band top from r²SCAN to HSE06. It isn't known whether the defect can turn positive, since no starting structure put a second hole into the first one's distortion.", "At a charge of −1, its 5 nearest O (at first 1.93 to 2.14 Å away) move about 0.1 Å outwards. At a charge of 0 the defect has the localised hole. 74% of its orbital is on one O, with 15% on another O nearby. The first O's bond to Se, of 1.75 Å, lengthens by 0.11 Å, and its 3 bonds to Li, of 1.90 to 1.98 Å, lengthen by between 0.11 and 0.26 Å. The O moves 0.19 Å relative to those neighbours.", "At a charge of 0 the defect can capture an electron from the conduction-band bottom, which frees 2.96 eV. The atoms then move, by 1.8 amu^½ Å in mass-weighted distance, and give 1.46 eV to phonons, so the emission peaks at 1.51 eV. Of that relaxation, 0.45 eV is the correction for the cell's size, mostly for the ions' polarisation beyond it. The motion and its forces are only those within the cell. By the forces that set off that motion, the phonons' mean energy is 69 meV, and so the Huang–Rhys factor is 21. That makes the band 0.75 eV wide at half its height in the cold, and 0.80 eV at 300 K. The two states' parabolas cross 0.39 eV up, which is the classical barrier to capture without light. Any error in HSE06's gap passes into these energies. Stiff modes rule the phonons' mean energy, so the Huang–Rhys factor is a lower bound. The electron is taken from its band's edge, though by this method it first traps itself in this crystal, by 0.98 eV, which would lower the zero-phonon line by as much. In our tests in GaN, this method's emission peaks were 0.15 to 0.9 eV too low.", "By this method a hole also traps itself in the perfect crystal, by 0.94 eV, so no more than the rest of its depth binds it to the defect.", "O₂ is taken as no richer than at 1000 K and 1 bar, and all else is at 0 K. With the Fermi level less than 0.96 eV below the conduction-band bottom its energy is below zero, so it would form until it had pushed the Fermi level back.", "HSE06 often makes so wide a gap too narrow, by a few tenths of an eV or, in the widest, by over 2 eV, so levels may lie further from one edge or both than is given, and one just inside the true gap may be missed. The edges' error also passes into the formation energies of charged states, and of those with a shallow or localised carrier.", "The remaining notes are on the crystal's structure and ground state.", "Learned potentials relaxed some other structures of this formula and put them higher, and DFT didn't calculate them, so one may still be lower."]}, "run_times": {"this_property": ["Our DFT code, r²SCAN single point (20 atoms, 48 k-points): 14 s on 4 vCPUs (Intel Xeon Platinum 8175M).", "Our DFT code, HSE06 single point with band energies (20 atoms, 30 k-points, bands at 2 k-points): 23 s on 16 vCPUs (AMD EPYC).", "Our DFT code, r²SCAN single point with band energies (20 atoms, 108 k-points, bands at 4 k-points): 7 s on 4 vCPUs (AMD EPYC).", "Our DFT code, r²SCAN DFPT Γ-point phonons, permittivity and Born charges with their ground state (20 atoms, 48 k-points, further k-points of its own for the field's response): 25 s on 16 vCPUs (AMD EPYC).", "pydefect, finite-size charge corrections, 16 runs: 1 to 3 s each on 4 vCPUs, summing to 29 s.", "Its runs, timed or not, include those on the perfect crystal, and any on an element, but not those behind its hull of competing phases."]}}